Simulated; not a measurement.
{"reaction": "In(hfac)3 + H2O → In(OH)(hfac)2 + Hhfac", "what": "Exchange of hfac in tris(hexafluoroacetylacetonato)indium with H2O, in the gas", "ligands": {"hfac": "hexafluoroacetylacetonato", "OH": "hydroxo"}, "about": "Each species is calculated as one uncharged molecule in vacuum, in its lowest form found, whatever its form in a real solid, liquid or vapour. Molecules are chosen to fill series, and some have never been made.", "series": ["Exchange of hfac in M(hfac)3 with H2O, in the gas", "Exchange of X in InX3 with H2O, in the gas"], "method": {"program": "The DFT code, in Gaussian basis sets, with all electrons and scalar relativity (X2C).", "structures": "Shapes, conformers and spins were searched with the learned potential OrbMol-v2. The lowest few of each spin were then relaxed in PBE0-D3(BJ), which also gave the harmonic vibrations. That used x2c-TZVPPall on C and H, and the energies' basis on other atoms.", "energies": "Single points on those structures, each with a search for lower electronic states, in x2c-TZVPPall (quadruple zeta from K on) with added diffuse functions, and with no counterpoise correction. Open shells are unrestricted, and so is a singlet where that lowers it. Each species has the spin that is lowest in ωB97M-V, which is the main method. ωB97M(2) is a double hybrid.", "thermal_terms": "An ideal gas at 1 bar, of rigid rotors with PBE0-D3(BJ)'s unscaled harmonic vibrations. The entropy of modes under about 100 cm⁻¹ is damped by Grimme's formula. Only one conformer counts, so entropies and free energies of floppy molecules are rough. All the methods share these terms, and the spin–orbit shift.", "charges_and_bond_orders": "Intrinsic charges and spin populations come from the DFT code's own form of intrinsic atomic orbitals, and bond orders are Wiberg–Mayer indices in similar orbitals.", "spin_orbit_coupling": "Its shift is that of self-consistent two-component PBE0, in a triple-zeta basis with spin–orbit core potentials on heavy atoms. A light degenerate radical has its first-order lowering instead, and a free F, Cl or Br atom has its hydride's shift plus that lowering (an atom's from the DFT code's built-in PBE atom)."}, "check_against_measurements": "This reaction counts as unchecked, as the check had too few cases like it. On 30 measured exchange enthalpies (nearly all the mean, per ligand, of replacing all of a centre's halides, methyls or hydrides with HF or water), ωB97M-V is off by a mean of 5 kJ/mol (11%), and passes the marks that were set beforehand.", "check_of_the_search": "Of 139 random reactions that were searched again, with 2.5 times the effort and other random starts, 0 of 263 species and 2 of 32 saddles came out over 4 kJ/mol lower. The largest fall in a barrier was 41 kJ/mol (13%). The reaction enthalpies moved by a mean of 0.1 kJ/mol (0.04%). That leaves out 1 whose repeat hadn't ended.", "products_less_reactants": {"enthalpy_at_298_K_kJ_per_mol": {"ωB97M-V": 101.1, "PBE0-D3(BJ)": 93.9, "r²SCAN-D4": 101.6, "ωB97M(2)": 102.3}, "agreement": "The 4 values agree on its sign. They span 8 kJ/mol, or 8% of ωB97M-V's.", "its_parts_kJ_per_mol": {"ωB97M-V electronic energy": 100.9, "spin–orbit shift": -0.1, "PBE0-D3(BJ) zero-point energy": 5.7, "heating to 298 K": -5.4}, "PBE0-D3(BJ)_entropy_at_298_K_J_per_mol_K": 63, "ωB97M-V_Gibbs_energy_at_1_bar_kJ_per_mol": {"298 K": 82, "500 K": 68, "700 K": 53}, "D3(BJ)_dispersion's_part_of_PBE0's_value_kJ_per_mol": 12.7}, "barrier": {"path": "One step, in the reactant's spin, in which one molecule of the co-reactant binds to the centre, and passes a hydrogen to the leaving ligand's donor atom. No other mechanism was searched, and one may be faster. Any complex of the two reactants isn't calculated here. Where a Lewis acid meets a base such as NH3 or H2O, the barrier from their complex can be higher by 100 kJ/mol or more.", "no_result": "In 32 tries the learned potential OrbMol-v2 found no saddle point that joins these reactants and products. That doesn't show that there is none."}, "species": [{"species": "In(hfac)3", "name": "tris(hexafluoroacetylacetonato)indium", "formula": "C15H3F18InO6", "spin": "singlet", "starts_relaxed": {"by the learned potential": 32, "by DFT, until clearly higher": 2}, "in_PBE0-D3(BJ)": {"bonds_to_the_centre": [{"ligand": "hfac", "count": 3, "binds": "by 2 of its 2 possible donor atoms", "distances_Å": {"In–O": [2.135, 2.138]}, "sum_of_those_bonds'_orders": 0.79, "ligand's_intrinsic_charge_e": -0.46}], "angles_degrees": {"O–In–O": [85, 90, 92, 94, 174, 176]}, "centre's_charge_e": {"intrinsic": 1.39, "Bader": 2.11}, "dipole_moment_D": 0.04, "highest_filled_level_eV": -8.46, "orbital_gap_eV": 5.08, "zero_point_energy_kJ_per_mol": 530.3, "entropy_at_298_K_J_per_mol_K": 977, "strongest_harmonic_infrared_bands_[cm⁻¹,km/mol]": [[1206, 1216], [1245, 1538], [1282, 1331], [1605, 791], [1699, 1575]], "atoms_Å": "In 0.000 0.000 0.000; F 0.737 3.175 4.366; C 0.310 3.139 3.105; F 0.991 4.049 2.412; F -0.976 3.476 3.092; C 0.494 1.752 2.460; O 0.082 1.710 1.276; C 1.075 0.740 3.215; C 1.309 -0.537 2.716; C 1.967 -1.580 3.638; F 2.229 -1.096 4.851; F 1.157 -2.628 3.777; F 3.110 -1.999 3.103; O 1.055 -0.991 1.574; H 1.364 0.956 4.229; F 3.511 1.722 -3.795; C 3.393 1.126 -2.609; F 3.909 -0.095 -2.706; F 4.111 1.818 -1.726; C 1.931 1.040 -2.135; O 1.814 0.469 -1.024; C 0.937 1.581 -2.943; C -0.409 1.576 -2.593; C -1.424 2.213 -3.560; F -0.848 2.696 -4.659; F -2.322 1.301 -3.929; F -2.063 3.209 -2.953; O -0.949 1.113 -1.560; H 1.223 2.032 -3.878; F -3.565 -1.673 2.711; C -3.860 -1.664 1.412; F -4.571 -2.757 1.142; F -4.619 -0.602 1.160; C -2.560 -1.586 0.589; O -1.891 -0.554 0.837; C -2.271 -2.618 -0.297; C -1.117 -2.649 -1.072; C -0.908 -3.832 -2.036; F 0.220 -4.467 -1.734; F -1.906 -4.712 -1.988; F -0.815 -3.379 -3.285; O -0.175 -1.822 -1.111; H -2.973 -3.430 -0.388"}}, {"species": "H2O", "name": "water", "formula": "H2O", "smiles": "O", "spin": "singlet"}, {"species": "In(OH)(hfac)2", "name": "bis(hexafluoroacetylacetonato)(hydroxo)indium", "formula": "C10H3F12InO5", "spin": "singlet", "starts_relaxed": {"by the learned potential": 32, "by DFT, until clearly higher": 2}, "in_PBE0-D3(BJ)": {"bonds_to_the_centre": [{"ligand": "OH", "count": 1, "distances_Å": {"In–O": 1.964}, "bond_order": 0.82, "relaxed_force_constant_N_per_m": 325, "ligand's_intrinsic_charge_e": -0.47}, {"ligand": "hfac", "count": 1, "binds": "by 2 of its 2 possible donor atoms", "distances_Å": {"In–O": [2.125, 2.185]}, "sum_of_those_bonds'_orders": 0.77, "ligand's_intrinsic_charge_e": -0.47}, {"ligand": "hfac", "count": 1, "binds": "by 2 of its 2 possible donor atoms", "distances_Å": {"In–O": [2.123, 2.16]}, "sum_of_those_bonds'_orders": 0.79, "ligand's_intrinsic_charge_e": -0.46}], "angles_degrees": {"O–In–O": [83, 84, 85, 86, 98, 100, 102, 128, 130, 163]}, "centre's_charge_e": {"intrinsic": 1.41, "Bader": 2.02}, "dipole_moment_D": 1.5, "highest_filled_level_eV": -8.48, "orbital_gap_eV": 5.14, "zero_point_energy_kJ_per_mol": 387.8, "entropy_at_298_K_J_per_mol_K": 782, "strongest_harmonic_infrared_bands_[cm⁻¹,km/mol]": [[1205, 778], [1245, 980], [1282, 891], [1603, 542], [1701, 692]], "atoms_Å": "In 0.000 0.000 0.000; O -1.294 -0.815 1.231; H -0.899 -1.512 1.758; F 3.912 -2.746 -0.206; C 3.977 -1.890 0.809; F 5.227 -1.437 0.893; F 3.698 -2.547 1.933; C 2.952 -0.757 0.604; O 1.776 -1.167 0.509; C 3.413 0.559 0.561; C 2.560 1.642 0.422; C 3.159 3.060 0.414; F 4.484 3.054 0.551; F 2.643 3.775 1.410; F 2.865 3.664 -0.735; O 1.307 1.650 0.294; H 4.469 0.743 0.657; F -2.484 3.201 -3.678; C -2.401 2.898 -2.383; F -1.981 3.978 -1.731; F -3.620 2.589 -1.950; C -1.441 1.722 -2.116; O -1.330 1.442 -0.904; C -0.824 1.105 -3.206; C 0.037 0.029 -3.065; C 0.656 -0.595 -4.327; F 0.323 -1.880 -4.408; F 0.256 0.010 -5.444; F 1.984 -0.509 -4.264; O 0.414 -0.547 -2.009; H -1.033 1.473 -4.196"}}, {"species": "Hhfac", "name": "hexafluoroacetylacetone (enol)", "formula": "C5H2F6O2", "smiles": "O=C(/C=C(\\O)C(F)(F)F)C(F)(F)F", "spin": "singlet"}], "run_times": ["search over shapes, conformers and spins, with the learned potential OrbMol-v2, 4 runs (3 to 43 atoms): 13 to 454 s each on 4 vCPUs (AMD EPYC, Intel Xeon).", "PBE0-D3(BJ) relaxations and vibrations, in the DFT code (43 atoms): 976 s on 32 vCPUs (AMD EPYC).", "single points in four functionals, with PBE0's charges and bond orders, in the DFT code (43 atoms): 483 s on 32 vCPUs (AMD EPYC).", "PBE0-D3(BJ) relaxations and vibrations, in the DFT code (3 atoms): 7 s on 4 vCPUs (AMD EPYC).", "single points in four functionals, with PBE0's charges and bond orders, in the DFT code (3 atoms): 13 s on 4 vCPUs (AMD EPYC).", "PBE0-D3(BJ) relaxations and vibrations, in the DFT code (31 atoms): 1,330 s on 16 vCPUs (AMD EPYC).", "single points in four functionals, with PBE0's charges and bond orders, in the DFT code (31 atoms): 348 s on 16 vCPUs (AMD EPYC).", "PBE0-D3(BJ) relaxations and vibrations, in the DFT code (15 atoms): 81 s on 8 vCPUs (AMD EPYC).", "single points in four functionals, with PBE0's charges and bond orders, in the DFT code (15 atoms): 58 s on 8 vCPUs (AMD EPYC).", "PBE0 single points without and with spin–orbit coupling, in the DFT code (43 atoms): 45 s on 32 vCPUs (AMD EPYC).", "PBE0 single points without and with spin–orbit coupling, in the DFT code (3 atoms): 3 s on 4 vCPUs (AMD EPYC).", "PBE0 single points without and with spin–orbit coupling, in the DFT code (31 atoms): 48 s on 16 vCPUs (AMD EPYC).", "PBE0 single points without and with spin–orbit coupling, in the DFT code (15 atoms): 8 s on 8 vCPUs (AMD EPYC).", "search for the saddle point, with the learned potential OrbMol-v2 (46 atoms): 2,739 s on 4 vCPUs (AMD EPYC)."]}